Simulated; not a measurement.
{"formula": "La3AgSnSe7", "space_group": "P6_3", "property": "electronic permittivity and Born charges", "method": {"name": "HSE06 perturbation theory, with the ions held, on the structure from r²SCAN+rVV10", "program": "dft", "known_error": "In our tests of HSE06 on 19 crystals without moments, the electronic permittivity was typically 2% from the measured one, and at worst 35% too low."}, "notes": ["Those differ slightly, which adds to the error of any difference between the runs, and can by itself fail a check.", "The indices and the reflectance, at normal incidence, hold well below the gap and above the vibrations, and the polarisability is by Clausius and Mossotti's relation. A single permittivity is a mean over directions, and the single index and the reflectance follow from the mean electronic permittivity. The principal indices are listed lowest first, and the birefringence is their spread.", "Tensors have x along a and y in the plane of a and b, and a Born tensor is that of the atom at its site's listed position, with a row for each direction of the field. An element's sites are numbered in the structure's order.", "The structure's stability wasn't tested in HSE06.", "The values leave out spin–orbit coupling.", "The remaining notes are on the crystal's structure and ground state.", "r²SCAN+rVV10 puts Cu's and Ag's filled d levels too high, so such a compound's gap is typically 0.6 to 1.1 eV too narrow, and can close."], "caution": "Some of these results are doubtful; see the notes after them.", "structure": {"cell": {"a": 10.839, "c": 6.26}, "sites": [["Ag", "2a", 0, 0, 0], ["La", "6c", 0.1347, 0.3576, 0.4409], ["Sn", "2b", "1/3", "2/3", 0.8586], ["Se", "2b", "1/3", "2/3", 0.2558], ["Se", "6c", 0.0886, 0.5734, 0.6914], ["Se", "6c", 0.1037, 0.2691, 0.9628]], "relaxed_in": "r²SCAN+rVV10", "starting_structure": "a calculated one from the Materials Project"}, "values": {"electronic_permittivity": 7.69, "refractive_index": 2.77, "principal_refractive_indices": [2.771, 2.774, 2.774], "birefringence": 0.003, "reflectance_below_the_gap": 0.221, "electronic_polarisability_Å3_per_formula_unit": 52.5, "electronic_permittivity_tensor": [[7.7, 0, 0], [0, 7.7, 0], [0, 0, 7.68]], "born_charges_e": [{"site": "Ag", "mean": 0.56, "tensor": [[0.63, -0.03, 0], [0.03, 0.63, 0], [0, 0, 0.43]]}, {"site": "La", "mean": 4.21, "tensor": [[3.79, -0.1, 0.38], [0.03, 4.87, 0.57], [0.22, -0.02, 3.97]]}, {"site": "Sn", "mean": 3.08, "tensor": [[2.96, 0.14, 0], [-0.14, 2.96, 0], [0, 0, 3.34]]}, {"site": "Se1", "mean": -2.17, "tensor": [[-2.05, -0.08, 0], [0.08, -2.05, 0], [0, 0, -2.4]]}, {"site": "Se2", "mean": -2.2, "tensor": [[-2.51, 0.2, 0.38], [0.26, -2.32, -0.08], [0.51, -0.06, -1.77]]}, {"site": "Se3", "mean": -2.51, "tensor": [[-3.04, -0.06, 0.1], [-0.24, -1.81, -0.15], [0, -0.14, -2.67]]}]}, "ground_state": {"method": "r²SCAN+rVV10", "program": "dft", "energy_above_hull_meV_per_atom": 0, "magnetic_order": "none"}, "notes_on_the_results": {"notes": ["The field's k-mesh was a little too coarse. So HSE06's response is corrected by two thirds of the change that r²SCAN shows from that mesh to a converged one, since HSE06's electronic permittivity changed by about that share in our tests. Uncorrected, the mean electronic permittivity is 7.53."]}, "run_times": {"this_property": ["HSE06 single point (24 atoms, 12 k-points): 86 s on 16 vCPUs (AMD EPYC).", "HSE06 DFPT permittivity and Born charges with their ground state (24 atoms, 12 k-points): 46 min on 32 vCPUs (AMD EPYC).", "r²SCAN DFPT permittivity and Born charges with their ground state (24 atoms, 12 k-points): 2.6 min on 16 vCPUs (AMD EPYC).", "r²SCAN DFPT permittivity and Born charges with their ground state (24 atoms, 45 k-points, further k-points of its own for the field's response): 2.8 min on 16 vCPUs (AMD EPYC).", "Together these used 26 vCPU-hours."]}}